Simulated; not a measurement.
{"fragment": "cyclo[CCHCHCHCHCH]", "formula": "C6H5", "face": "hexagonal MoSi₂(10-11)", "about": "Part of a network of reactions for the thermal atomic layer deposition of MoSi2 on itself. The slab was cut from the crystal at rev-vdW-DF2's lattice (a = 4.612, c = 6.600 Å), and is 6.8 Å thick, with its lowest 45% of atoms held and Si outermost. In rev-vdW-DF2 it had the lowest surface energy, by only 0.7%, of 24 endings of 6 low-index faces that aren't polar, each in its smallest cell, at chemical potentials midway between those of the film's equilibria with its two neighbouring solids. In rev-vdW-DF2's tests of this slab with Cl, CO and an adatom, a finer k-mesh than the energies' moved an energy of adsorption by up to 0.02 eV (1.5%), a wider cell (where the site was the same) by 0.02 eV (1.3%), and more held layers by 0.03 eV (2.0%), where the percentages are of those energies' mean size. The solid MoSi2 of a cycle's reactions is the usual form, against which this one's static energy is +0.028 eV an atom in rev-vdW-DF2. The film is taken to be this form of the crystal, though it may grow in another, or be amorphous.", "method": "Plane-wave PAW DFT. rev-vdW-DF2 made the structures and vibrations, from starts that learned potentials proposed, and r²SCAN+rVV10, optB88-vdW and RPBE are single points on those structures. optB88-vdW is close kin to rev-vdW-DF2, so their agreement shows little, and RPBE has no dispersion, so it binds large fragments too weakly. A star marks what is adsorbed. Each fragment is alone in its cell on a clean face, where a film that grows is crowded and rough. Energies are electronic, with no zero-point energy unless they say so. The slab is Mo18Si42, with its lowest 27 atoms held, in a cell of 1.07 nm² by 25 Å, with a dipole correction. Its k-mesh is 2×2 shifted for structures and 3×3 for energies, which are extrapolated from a Gaussian smearing of 0.2 eV. Each energy had a search for lower electronic states. rev-vdW-DF2's also tested for a magnet, and the other methods have spin only where it found one. Free molecules and solids were relaxed in rev-vdW-DF2 too, in cells and meshes of their own, and each method has one cutoff for them and the slab. Atoms count as bonded within 1.22 times the sum of their covalent radii plus 0.1 Å, and hollows of different stacking aren't told apart. Wavenumbers are with the slab held still, so by the reduced mass the stretch of a bond to one of its atoms is too low, by up to about half where that atom is much the lighter.", "search": "The learned potential PET-MAD relaxed 112 starts, which were made by docking it at random sites. It then tried 96 changes to the lowest. Another learned potential relaxed 144 more starts. DFT relaxed 5 of the proposed structures.", "known_errors": ["Against 9 binding energies of H, O and small molecules on Ru, Rh and Ir, derived from measurements, the mean absolute error was 0.33 eV (29% of the mean size) in rev-vdW-DF2, 0.49 (43%) in r²SCAN+rVV10, 0.33 (29%) in optB88-vdW and 0.29 (25%) in RPBE. In rev-vdW-DF2, all of them were too strong. RPBE's error is mostly that of NH₃ and two alkanes, which it binds too weakly or not at all. In rev-vdW-DF2, 7 differences between them of over 0.2 eV (0.61 on average) were 25% off, and 100% had the right sign. So rev-vdW-DF2 missed our pass mark (0.2 eV and 25%, with differences under 50% off and 85% right in sign). Trends between faces are barely tested. No measured case had a halogen, a precursor or a large ligand, or was on Mo or a compound.", "A random 75 early fragments were searched again, about three times as hard and from another seed. In rev-vdW-DF2 that found a state over 0.1 eV lower (3% of a mean formation energy) in 6 of them, by at most 0.8 eV. The larger ones among them had had about 50 to 65 starts on PET-MAD, where later ones have 112."], "first_starts_that_became_something_else_on_PET-MAD": {"cyclo[CCHCCHCHCH]* + H*": 1}, "formation_energy_eV": {"reaction": "6 CH4(g) → cyclo[CCHCHCHCHCH]* + 9.5 H2(g)", "rev-vdW-DF2": 6.05, "r²SCAN+rVV10": 6.88, "optB88-vdW": 5.93, "RPBE": 7.36, "range": "1.43 eV, 22% of their mean size (0.95 eV without RPBE)", "signs": "agree"}, "in_rev-vdW-DF2": {"bonded": "C to 1 Si", "bonds_to_the_slab_Å": {"C1–Si(s)": [1.88]}, "own_bonds_Å": {"C1–C2": 1.41, "C2–C4": 1.39, "C4–C6": 1.4, "C6–C8": 1.4, "C1–C10": 1.41, "C8–C10": 1.39}, "bader_charge_e": -0.66, "bader_charges_e": {"C1": -0.72, "C2": -0.03, "C4": -0.01, "C6": -0.01, "C8": -0.01, "C10": -0.02}, "work_function_eV": {"clean": 5.07, "with_it": 4.45}, "largest_move_of_a_slab_atom_Å": 0.37, "poses_and_their_eV_above_it_on_the_structures_mesh": [["C to 1 Si", 0.0], ["C to 1 Si", 0.04], ["C to 1 Mo and 1 Si; C to 1 Si; C to 1 Mo", 0.34]], "structure_Å": "C1 0.00 0.00 1.76; C2 1.16 0.36 2.48; H3 1.97 0.89 1.99; C4 1.28 0.03 3.83; H5 2.18 0.31 4.38; C6 0.25 -0.66 4.48; H7 0.35 -0.92 5.54; C8 -0.91 -1.00 3.78; H9 -1.72 -1.53 4.29; C10 -1.04 -0.67 2.43; H11 -1.95 -0.94 1.90; Si(s) -0.17 0.47 -0.06"}, "run_times": ["a search for a fragment's poses with the learned potential PET-MAD (71 atoms): 1,030 s on 16 vCPUs (Intel Xeon).", "relaxations with a learned potential, and not DFT (71 atoms): 12 s on one shared H100.", "rev-vdW-DF2 relaxation of a slab, 6 runs (60 to 71 atoms): 35 to 620 s each on 16 vCPUs (AMD EPYC, Intel Xeon).", "rev-vdW-DF2 single point on a slab, with a search for lower electronic states, 3 runs (60 to 71 atoms): 21 to 208 s each on 16 vCPUs (AMD EPYC, Intel Xeon).", "r²SCAN+rVV10 single point on a slab, with a search for lower electronic states, 2 runs (60 to 71 atoms): 94 to 147 s each on 16 vCPUs (AMD EPYC, Intel Xeon).", "optB88-vdW single point on a slab, with a search for lower electronic states, 2 runs (60 to 71 atoms): 38 to 39 s each on 16 vCPUs (Intel Xeon).", "RPBE single point on a slab, with a search for lower electronic states, 2 runs (60 to 71 atoms): 33 to 66 s each on 16 vCPUs (Intel Xeon).", "rev-vdW-DF2 force constants of an adsorbate by finite differences in the DFT code, 2 runs (71 atoms): 610 to 749 s each on 16 vCPUs (AMD EPYC, Intel Xeon)."]}